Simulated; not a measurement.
{"formula": "Pt4Zn4Ga3", "space_group": "Immm", "property": "optical response and colour of a metal", "method": {"name": "r²SCAN", "program": "dft", "known_error": "In our tests on 21 metals, its reflectance near 633 nm missed the measured one by 4 percentage points in the median, but by 19 to 28 in copper, TiN and AuAl₂, and in an earlier test by 38 in VN."}, "notes": ["The spectrum is that of independent particles, without local fields or spin–orbit coupling. The free electrons' damping isn't calculated, but taken as 0.1 eV. The transitions between bands are smeared by 0.1 eV, and their lifetimes, which would smooth peaks and dips, are left out.", "A reflectance is a flat surface's at normal incidence, and the colour is that of its mirror reflection in daylight. They and ε are means over polarisations. The film is free-standing and has that mean ε, and the sunlight is AM1.5G. The sphere is far smaller than the wavelength, and a value for a range is a mean over photon energy.", "The lowest plasmon is taken as the first energy at which ε₁ rises through zero with an ε₂ under 2, or under 5 if that zero is sharp. The strongest peak of energy loss can lie far higher. Over 8 eV ε₁ often grazes zero, so the plasmon can be many eV wide, and another zero could have counted. Its energy hasn't been tested against measurement."], "structure": {"cell": {"a": 2.798, "b": 7.948, "c": 15.376}, "sites": [["Pt", "4g", 0, 0.2321, 0], ["Pt", "4i", 0, 0, 0.2287], ["Zn", "8l", 0, 0.3142, 0.1659], ["Ga", "2c", 0.5, 0.5, 0], ["Ga", "4j", 0.5, 0, 0.0896]], "relaxed_in": "r²SCAN", "starting_structure": "a calculated one from the Alexandria database"}, "values": {"unscreened_plasma_energy_of_free_electrons_eV": 5.76, "least_unscreened_plasma_energy_over_polarisations_eV": 5.31, "polarisation_of_plasmon_and_onset": "along c", "lowest_plasmon_eV": 14.21, "interband_onset_eV": null, "reflectance_percent": {"450 nm": 49, "550 nm": 50, "633 nm": 55, "650 nm": 56}, "permittivity_at_633_nm": {"ε1": -5.1, "ε2": 11}, "interband_ε2": {"0.5 eV": 76, "0.75 eV": 44, "1 eV": 33, "1.25 eV": 22, "1.5 eV": 17, "2 eV": 11, "3 eV": 11, "5 eV": 8.2}, "plasmonic_quality_−ε1/ε2_at_633_nm": 0.46, "colour_CIELAB": {"L*": 76, "a*": 2, "b*": 2, "C*": 3}, "sunlight_absorbed_by_an_opaque_piece_percent": 37, "daylight_through_a_10_nm_film_percent": 36, "width_of_hyperbolic_range_eV": 0.0, "absorption_of_a_small_sphere_in_water_um2_per_um3": {"400 to 700 nm": 17, "700 to 1350 nm": 6.1}, "mean_interband_ε2_from_800_to_2500_nm": 35}, "ground_state": {"method": "r²SCAN", "program": "dft", "energy_above_hull_meV_per_atom": 116, "magnetic_order": "none"}, "notes_on_the_results": {"notes": ["The free electrons' plasma energy is 5.76 eV (5.3 along a, 6.0 along b and 6.0 along c). The plasmon is given for light polarised along c, where the crystal conducts best. That polarisation's ε₁ first rises through zero at 6.49 eV, but with an ε₂ of 5.5 that is too damped to count as a plasmon. The lowest zero that is sharp, or has little loss, is the plasmon at 14.21 eV.", "For light polarised along c, the ε₂ of the transitions between bands is already over 1 at 0.3 eV, the lowest energy that is looked at, so no onset is given. A clear window, in which it stays under 1 just above the plasmon, is looked for only where the plasmon lies under 5 eV.", "At 633 nm, by axis, ε is 5.0 + 7.9i along a, −10 + 14i along b and −10 + 12i along c. Depending on the polarisation, it reflects 32% along a, 66% along b and 67% along c, a contrast of 35 points.", "The absorption of a small sphere of it in water has no strong, clear peak between 0.5 and 5 eV, but rises to 68 μm² per μm³ by 5 eV. The sphere's plasmon needs ε₁ near −3.5 and a small ε₂.", "From 1.70 eV to 4.88 eV, ε₁ is negative for one polarisation and positive for another, and that is the widest of several such stretches. But to count as hyperbolic it has to be larger in size than ε₂ in both, and no such range is 0.05 eV wide. Within that stretch it comes nearest at 2.04 eV, where ε is 5.4 + 7.9i along a, −8.7 + 14i along b and −8.3 + 12i along c."]}, "run_times": {"this_property": ["r²SCAN single point with independent-particle optics (11 atoms, 384 k-points, 155 bands, k·p interpolation between the k-points): 2.0 min on 4 vCPUs (AMD EPYC)."]}}